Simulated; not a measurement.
{"title": "PHC(CH₃)₃* → PC(CH₃)₃* + H*, at neighbouring atoms of two dimers in one row (Ge–PHC(CH₃)₃ and Ge–H) on Ge(001)-2×1", "sort": "decomposition of an adsorbed fragment", "process": "epitaxy on Ge from the vapour, or its doping, pretreatment or contamination", "equation": "PHC(CH₃)₃* → PC(CH₃)₃* + H*", "surface": "Ge(001)-2×1: rows of dimers, eight to a cell. It is clean but for the reacting site. The site is neighbouring atoms of two dimers in one row (Ge and Ge), of which the first bears PHC(CH₃)₃ and the second H. In the equation, * marks a group on the surface.", "series": [{"series": "decomposition of an adsorbed fragment, as the reaction changes (crystal: Ge; face: (001)-2×1; cover of the other sites: none; site: neighbouring atoms of two dimers in one row; other atom's group: H)", "what_changes": "the reaction", "here": "PHC(CH₃)₃* → PC(CH₃)₃* + H*, at neighbouring atoms of two dimers in one row (Ge–PHC(CH₃)₃ and Ge–H)"}, {"series": "decomposition of an adsorbed fragment, as the site changes (reaction: PHC(CH₃)₃* → PC(CH₃)₃* + H*; crystal: Ge; face: (001)-2×1; cover of the other sites: none; other atom's group: H)", "what_changes": "the site", "here": "at neighbouring atoms of two dimers in one row (Ge–PHC(CH₃)₃ and Ge–H)"}, {"series": "decomposition of an adsorbed fragment, as the crystal changes (reaction: PHC(CH₃)₃* → PC(CH₃)₃* + H*; face: (001)-2×1; cover of the other sites: none; site: neighbouring atoms of two dimers in one row; other atom's group: H)", "what_changes": "the crystal", "here": "Ge, at neighbouring atoms of two dimers in one row (Ge–PHC(CH₃)₃ and Ge–H)"}], "method": {"slab": "The slab has 7 atomic layers, and was built at the bulk's r²SCAN+rVV10 lattice constants. Its lowest two layers are held, as is the underside's ending of H. The top's reconstruction and cover were chosen, and weren't tested against others. For this record DFT relaxed all but the 64 held atoms of the slab's 160 (Ge₁₁₂PC₄H₄₃), in a periodic cell of 16.00 by 16.00 Å at 90° (2.56 nm²) that is 27.5 Å high.", "dft": "Plane-wave PAW DFT in our DFT code, with a cutoff of 510 eV (around which the plane waves fade out), the single k-point (0.25, 0.25), Gaussian smearing of 0.02 eV and a dipole correction. Structures were converged on r²SCAN+rVV10's own forces, to 0.03 eV/Å unless a doubt says otherwise, by our optimiser, in which a learned potential only chooses the next point. Each energy is then a single point with a search for lower electronic states, magnetic ones included. The values in HSE06-D3(BJ), rev-vdW-DF2 and RPBE are such single points on r²SCAN+rVV10's structures, and not those methods' own minima or saddles. RPBE has no dispersion term, so can put a state that dispersion binds, as it does a large adsorbed molecule, far too high.", "search": "Paths were searched with the potential PET-MAD (PET-MAD-S 1.6, learned from r²SCAN without spin), with D3(BJ) added. From 5 choices of reacting atoms it relaxed 100 poses with the bonds half made, tried to climb from 16 of them to saddles, and drove the bonds from 10 other starts, and found 18 paths, repeats included. The choices were of these sorts: the group's H moves to a surface Ge atom that is bonded to its site, and its P atom bonds to a surface Ge atom that is bonded to its site; the group's H moves to a surface Ge atom that is bonded to its site, and its P atom bonds to a surface Ge atom that is two bonds from its site; the group's H moves to a surface Ge atom that is two bonds from its site, and its P atom bonds to a surface Ge atom that is bonded to its site; the group's H moves to a surface Ge atom that is three or more bonds from its site, and its P atom bonds to a surface Ge atom that is bonded to its site; the group's H moves to a surface Ge atom that is three or more bonds from its site, and its P atom bonds to a surface Ge atom that is two bonds from its site. 6 of the lowest paths were then tried in DFT. The record gives one that runs downhill from the gas if there is one, and otherwise the lowest, preferring those without side reactions. Each saddle has a negative curvature in DFT, and was followed down on both sides. A lower path, or another reaction altogether, may exist.", "zero_point_terms": "They are harmonic, from the vibrations of 9 atoms at and around the reacting bonds, with all the others held. Each is for r²SCAN+rVV10's own states, and needn't suit a method whose value is between others.", "warnings": "The optimiser's points go through the program's interface for dynamics, which can warn of a trajectory's energy whenever the search jumps to an unrelated structure. A real change of electronic state at a given structure shows against its single point, and is then listed as a doubt."}, "known_errors": ["This sort of step missed our check against measurements. Against a barrier that we estimated from the measured lifetime of SiH₃ on Si(001) and an assumed prefactor, with zero-point terms added and the lowest of our mechanisms, r²SCAN+rVV10 was 0.34 eV too low (36% of its size). On the same structures the error was 0.34 eV (37%) in HSE06-D3(BJ), 0.53 eV (56%) in rev-vdW-DF2, 0.40 eV (43%) in RPBE.", "In 94 random steps of this kind, a second search with two to four times the tries found a path more than 0.1 eV lower, or one with no barrier, in 6, where barriers averaged 1.0 eV. Six slower ones hadn't ended, and neither search can find a mechanism that wasn't among its routes.", "On our structures, mostly of non-metals, VASP's single points repeated 133 of r²SCAN+rVV10's barriers to 0.008 eV on average (1% of their mean size), and 159 reaction energies to 0.012 eV (1%). A finer k-mesh moved such values by under 0.01 eV on average (under 1%), and by 0.17 eV at most.", "Energies are electronic ones, extrapolated to no smearing, with no zero-point, thermal or entropy terms and no spin–orbit coupling. They hold for this slab and coverage, and the slab's size wasn't varied for this case."], "reacting_bonds": {"site_and_mechanism": "the group's H moves to a surface Ge atom that is bonded to its site, and its P atom bonds to a surface Ge atom that is bonded to its site", "bonds_to_form": ["H160–Ge12", "P146–Ge12"], "bonds_to_break": ["P146–H160"], "bonds_free_to_break_or_stay": ["Ge11–Ge12"]}, "outcome": "One saddle was found on the path.", "values": [{"quantity": "barrier", "definition": "The energy of the saddle less that of the surface before the step. The path itself starts 0.12 eV above the latter, and no barrier between those two was calculated.", "eV": {"r²SCAN+rVV10": 0.84, "HSE06-D3(BJ)": 0.95, "rev-vdW-DF2": 0.83, "RPBE": 0.96}, "agreement": "The slab's 3 methods with dispersion span 0.12 eV, or 14% of r²SCAN+rVV10's value.", "zero_point_term_to_add_eV": {"r²SCAN+rVV10": -0.09}}, {"quantity": "reverse barrier", "definition": "The energy of the saddle less that of the path's end.", "eV": {"r²SCAN+rVV10": 0.72, "HSE06-D3(BJ)": 0.81, "rev-vdW-DF2": 0.66, "RPBE": 0.6}, "agreement": "The slab's 3 methods with dispersion span 0.15 eV, or 21% of r²SCAN+rVV10's value.", "zero_point_term_to_add_eV": {"r²SCAN+rVV10": -0.06}}, {"quantity": "reaction energy", "definition": "The energy of the path's end less that of the surface before the step. It's negative where the step releases energy. The product is the minimum in which this path ends, and may not be the lowest.", "eV": {"r²SCAN+rVV10": 0.11, "HSE06-D3(BJ)": 0.14, "rev-vdW-DF2": 0.17, "RPBE": 0.36}, "agreement": "The slab's 3 methods with dispersion agree on the sign, and span 0.06 eV, or 55% of r²SCAN+rVV10's value. RPBE, without dispersion, has the same sign as r²SCAN+rVV10.", "zero_point_term_to_add_eV": {"r²SCAN+rVV10": -0.03}}, {"quantity": "reaction energy to the lowest product found", "definition": "The same equation's energy, to the lowest product of a separate search over sites and conformers, which a learned potential proposed and DFT relaxed. No path to that product was calculated. This case's series take this value. Its route or site, before it relaxed: the group's H moves to a surface Ge atom that is two bonds from its site, and its P atom bonds to a surface Ge atom that is bonded to its site. In it Ge7 is bonded to H160, Ge23, Ge19 and Ge8; Ge12 is bonded to P146, Ge24, Ge28 and Ge11; P146 is bonded to C147, Ge12 and Ge11; H160 is bonded to Ge7. It's the lower of the two in r²SCAN+rVV10, but in rev-vdW-DF2 the product of the plain reaction energy lies lower.", "eV": {"r²SCAN+rVV10": -0.04, "HSE06-D3(BJ)": 0.13, "rev-vdW-DF2": 0.22, "RPBE": 0.31}, "agreement": "The slab's 3 methods with dispersion disagree on the sign, and span 0.26 eV. RPBE, without dispersion, has the opposite sign to r²SCAN+rVV10."}], "rate_constants": {"about": "log₁₀ of rates in s⁻¹ over one saddle at one site, by harmonic transition-state theory. Each takes its method's energies, and r²SCAN+rVV10's quantum vibrations of the atoms that the zero-point terms cover, with those under 50 cm⁻¹ raised to that. The spread is that of the methods with dispersion. It isn't the whole error, since tunnelling, other paths, anharmonic motion and the other atoms' entropy are left out. None is given where a barrier is too low for the theory, or from a molecule that the method binds by under 3kT. They haven't been checked against measurements, and aren't rates of growth or etching.", "tables": [{"of": "From the surface before the step over the saddle.", "rates": [{"celsius": 300, "log10_per_second": {"r²SCAN+rVV10": 6.2, "HSE06-D3(BJ)": 5.2, "rev-vdW-DF2": 6.3, "RPBE": 5.1}, "spread_in_decades": 1.1}, {"celsius": 400, "log10_per_second": {"r²SCAN+rVV10": 7.2, "HSE06-D3(BJ)": 6.4, "rev-vdW-DF2": 7.3, "RPBE": 6.3}, "spread_in_decades": 0.9}, {"celsius": 500, "log10_per_second": {"r²SCAN+rVV10": 8.0, "HSE06-D3(BJ)": 7.2, "rev-vdW-DF2": 8.0, "RPBE": 7.2}, "spread_in_decades": 0.8}]}, {"of": "Backwards from the path's end over the saddle.", "rates": [{"celsius": 300, "log10_per_second": {"r²SCAN+rVV10": 7.0, "HSE06-D3(BJ)": 6.2, "rev-vdW-DF2": 7.6, "RPBE": 8.1}, "spread_in_decades": 1.4}, {"celsius": 400, "log10_per_second": {"r²SCAN+rVV10": 7.9, "HSE06-D3(BJ)": 7.3, "rev-vdW-DF2": 8.4, "RPBE": 8.9}, "spread_in_decades": 1.1}, {"celsius": 500, "log10_per_second": {"r²SCAN+rVV10": 8.6, "HSE06-D3(BJ)": 8.0, "rev-vdW-DF2": 9.0, "RPBE": 9.4}, "spread_in_decades": 1.0}]}]}, "states": {"about": "All of these are r²SCAN+rVV10's, unless a key names another method. An atom's number is its place in the cell, and a bonded neighbour is any atom within about 1.3 times the sum of the covalent radii, which at a saddle can be a mere contact. Energies count from the surface before the step, with any arriving gas far away. An imaginary wavenumber is from DFT's curvature along a direction that the optimiser's model gave, so its size is a lower limit. Stiff vibrations are the harmonic ones above 1300 cm⁻¹, of the atoms around the reacting bonds alone. Bader's charges are left out where their basins were doubtful, and on a slab with covalent bonds between like atoms, where their signs can mislead. Löwdin's are on another scale, and are too positive by the electrons that their orbitals miss, as their mean shows. A slab's gap and edges are those of the whole thin slab at its k-points, surface states and underside included, so they aren't the material's own. Those points omit Γ, so they can overstate even the slab's gap, and serve only to compare states. The dipole is the whole cell's, and is positive where its positive end is on top.", "in_order": [{"state": "the surface before the step", "is": "a minimum", "energy_eV": 0.0, "lengths_Å": {"H160–Ge12": 4.77, "P146–Ge12": 4.33, "P146–H160": 1.42, "Ge11–Ge12": 2.62}, "stiff_vibrations_per_cm": [2342], "bonded_neighbours_Å": {"Ge11": "P146 2.35, Ge27 2.46, Ge23 2.47, Ge12 2.62", "Ge12": "Ge28 2.53, Ge24 2.53, Ge11 2.62", "P146": "H160 1.42, C147 1.89, Ge11 2.35", "H160": "P146 1.42"}, "loewdin_charges_e": {"Ge11": 0.04, "Ge12": -0.1, "P146": 0.15, "H160": 0.01, "mean of all atoms": 0.03}, "gap_eV": {"r²SCAN+rVV10": 0.71, "HSE06-D3(BJ)": 1.05}, "band_edges_from_the_vacuum_eV": {"r²SCAN+rVV10": {"highest_filled": -4.95, "lowest_empty": -4.23}, "HSE06-D3(BJ)": {"highest_filled": -5.06, "lowest_empty": -4.01}}, "dipole_e_Å": 0.15}, {"state": "the path's start", "is": "a minimum", "energy_eV": 0.12, "lengths_Å": {"H160–Ge12": 3.77, "P146–Ge12": 4.1, "P146–H160": 1.42, "Ge11–Ge12": 2.52}}, {"state": "the saddle", "is": "a saddle", "energy_eV": 0.84, "lengths_Å": {"H160–Ge12": 1.63, "P146–Ge12": 2.63, "P146–H160": 1.97, "Ge11–Ge12": 2.64}, "angles_deg": {"P146–H160–Ge12": 93, "Ge11–Ge12–H160": 98, "H160–P146–Ge12": 38, "Ge11–Ge12–P146": 51}, "imaginary_wavenumber_per_cm": 545, "stiff_vibrations_per_cm": [1683], "bonded_neighbours_Å": {"Ge11": "P146 2.27, Ge27 2.46, Ge23 2.49, Ge12 2.64", "Ge12": "H160 1.63, Ge28 2.48, Ge24 2.49, Ge11 2.64, P146 2.63", "P146": "C147 1.89, Ge11 2.27, Ge12 2.63", "H160": "Ge12 1.63"}, "loewdin_charges_e": {"Ge11": 0.05, "Ge12": 0.12, "P146": 0.3, "H160": 0.0, "mean of all atoms": 0.03}, "gap_eV": {"r²SCAN+rVV10": 0.67, "HSE06-D3(BJ)": 1.01}, "dipole_e_Å": 0.37}, {"state": "the path's end", "is": "a minimum", "energy_eV": 0.11, "lengths_Å": {"H160–Ge12": 1.55, "P146–Ge12": 2.35, "P146–H160": 3.1, "Ge11–Ge12": 3.43}, "stiff_vibrations_per_cm": [1997], "bonded_neighbours_Å": {"Ge11": "P146 2.30, Ge27 2.42, Ge23 2.43", "Ge12": "H160 1.55, P146 2.35, Ge28 2.45, Ge24 2.47", "P146": "C147 1.90, Ge11 2.30, Ge12 2.35", "H160": "Ge12 1.55"}, "loewdin_charges_e": {"Ge11": 0.22, "Ge12": 0.14, "P146": 0.13, "H160": -0.03, "mean of all atoms": 0.03}, "gap_eV": {"r²SCAN+rVV10": 0.63, "HSE06-D3(BJ)": 0.97}, "dipole_e_Å": 0.21}]}, "structures": {"about": "Positions in Å of the reacting groups and the atoms that hold them, with the vacuum along +z. The slab is periodic in its plane, so two bonded atoms may be printed a cell apart. The minima and saddles are r²SCAN+rVV10's.", "the path's start": "Ge11 8.62 8.00 15.30; Ge12 11.10 8.10 14.89; Ge23 8.08 5.89 14.14; Ge24 11.95 5.99 14.05; Ge27 8.07 10.05 14.08; Ge28 11.93 10.26 14.13; P146 7.94 8.51 17.47; C147 8.82 7.38 18.70; H160 8.86 9.59 17.53", "the saddle": "Ge11 8.66 7.96 15.21; Ge12 11.29 8.11 15.08; Ge23 8.14 5.79 14.13; Ge24 11.89 5.91 14.09; Ge27 8.14 10.07 14.05; Ge28 11.87 10.30 14.06; P146 9.71 8.62 17.12; C147 9.81 7.30 18.47; H160 11.60 8.25 16.67", "the path's end": "Ge11 8.49 7.93 15.13; Ge12 11.90 8.13 15.40; Ge23 8.03 5.76 14.14; Ge24 11.95 6.02 14.11; Ge27 8.10 10.05 14.04; Ge28 11.96 10.20 14.09; P146 10.01 8.49 16.76; C147 10.03 7.26 18.21; H160 13.06 8.08 16.42"}, "run_times": ["relaxations with the learned potential PET-MAD and D3(BJ) (160 atoms): 109 s on 8 vCPUs (AMD EPYC).", "r²SCAN+rVV10 relaxation in our DFT code, with the learned potential PET-MAD choosing the steps, 12 runs (160 to 162 atoms): 156 to 1,788 s each on 16 vCPUs (AMD EPYC, Intel Xeon).", "r²SCAN+rVV10 single point in our DFT code, with a search for lower electronic states, 12 runs (160 atoms): 416 to 2,265 s each on 16 vCPUs (AMD EPYC, Intel Xeon, Intel Xeon 6975P-C, Intel Xeon Platinum 8259CL).", "search for the step's paths with the learned potential PET-MAD and D3(BJ) (160 atoms): 3,254 s on 16 vCPUs (AMD EPYC).", "r²SCAN+rVV10 search for saddles and their ends in our DFT code, with the learned potential PET-MAD choosing the steps (160 atoms): 15,701 s on 16 vCPUs (Intel Xeon).", "rev-vdW-DF2 single point in our DFT code, with a search for lower electronic states, 2 runs (160 atoms): 282 to 309 s each on 16 vCPUs (Intel Xeon).", "RPBE single point in our DFT code, with a search for lower electronic states, 2 runs (160 atoms): 278 to 540 s each on 16 vCPUs (Intel Xeon).", "HSE06-D3(BJ) single point in our DFT code, with a search for lower electronic states, 2 runs (160 atoms): 47 to 50 s each on one H100.", "rev-vdW-DF2 single points on 2 structures in our DFT code, with a search for lower electronic states (160 atoms): 714 s on 16 vCPUs (Intel Xeon 6975P-C).", "RPBE single points on 2 structures in our DFT code, with a search for lower electronic states (160 atoms): 480 s on 16 vCPUs (Intel Xeon).", "HSE06-D3(BJ) single points on 2 structures in our DFT code, with a search for lower electronic states (160 atoms): 87 s on one H100.", "r²SCAN+rVV10 force constants by finite differences in our DFT code, 3 runs (160 atoms): 1,462 to 2,999 s each on 16 vCPUs (AMD EPYC, Intel Xeon 6975P-C).", "search for the lowest product with the learned potential PET-MAD and D3(BJ) (160 atoms): 423 s on 16 vCPUs (Intel Xeon)."]}